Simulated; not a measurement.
{"fragment": "Ru(C6H6)(chd)", "formula": "RuC12H14", "abbreviations": {"chd": "1,3-cyclohexadiene, C6H8", "C6H6": "benzene, C6H6"}, "face": "Ru(0001)", "about": "Part of a network of reactions for the thermal atomic layer deposition of Ru on itself. The slab was cut from the crystal at rev-vdW-DF2's lattice (a = 2.711, c = 4.276 Å), and is 6.4 Å thick, with its lowest 50% of atoms held. In rev-vdW-DF2's tests of this slab with Cl, CO and an adatom, a finer k-mesh than the energies' moved an energy of adsorption by up to 0.01 eV (0.5%), a wider cell (where the site was the same) by 0.01 eV (0.6%), and more held layers by 0.07 eV (3.3%), where the percentages are of those energies' mean size.", "method": "Plane-wave PAW DFT. rev-vdW-DF2 made the structures and vibrations, from starts that learned potentials proposed, and r²SCAN+rVV10, optB88-vdW and RPBE are single points on those structures. optB88-vdW is close kin to rev-vdW-DF2, so their agreement shows little, and RPBE has no dispersion, so it binds large fragments too weakly. A star marks what is adsorbed. Each fragment is alone in its cell on a clean face, where a film that grows is crowded and rough. Energies are electronic, with no zero-point energy unless they say so. The slab is Ru100, with its lowest 50 atoms held, in a cell of 1.59 nm² by 27.5 Å, with a dipole correction. Its k-mesh is 2×2 shifted for structures and 3×3 shifted for energies, which are extrapolated from a Gaussian smearing of 0.2 eV. Each energy had a search for lower electronic states. rev-vdW-DF2's also tested for a magnet, and the other methods have spin only where it found one. Free molecules and solids were relaxed in rev-vdW-DF2 too, in cells and meshes of their own, and each method has one cutoff for them and the slab. Atoms count as bonded within 1.22 times the sum of their covalent radii plus 0.1 Å, and hollows of different stacking aren't told apart. Wavenumbers are with the slab held still, so by the reduced mass the stretch of a bond to one of its atoms is too low, by up to about half where that atom is much the lighter.", "search": "The learned potential PET-MAD relaxed 64 starts, which were made by bringing the free molecule down onto the face, so a form that lies behind a barrier isn't among them. It then tried 32 changes to the lowest. Another learned potential relaxed 96 more starts. DFT relaxed 4 of the proposed structures. Its metal stayed off the slab. ", "known_errors": ["Against 9 binding energies of H, O and small molecules on Ru, Rh and Ir, derived from measurements, the mean absolute error was 0.33 eV (29% of the mean size) in rev-vdW-DF2, 0.49 (43%) in r²SCAN+rVV10, 0.33 (29%) in optB88-vdW and 0.29 (25%) in RPBE. In rev-vdW-DF2, all of them were too strong. RPBE's error is mostly that of NH₃ and two alkanes, which it binds too weakly or not at all. In rev-vdW-DF2, 7 differences between them of over 0.2 eV (0.61 on average) were 25% off, and 100% had the right sign. So rev-vdW-DF2 missed our pass mark (0.2 eV and 25%, with differences under 50% off and 85% right in sign). Trends between faces are barely tested. No measured case had a halogen, a precursor or a large ligand, or was on Mo or a compound.", "In all 26 whole reactions that were checked against tabulated enthalpies (of metal halides, carbonyls and RuO₄), all four methods put the way from the gaseous precursor to the film too far uphill, by a mean 1.6 to 1.9 eV a molecule (47% to 57% of the mean size). Their spread doesn't show this error, and how it's shared among the steps is unknown.", "A random 75 early fragments were searched again, about three times as hard and from another seed. In rev-vdW-DF2 that found a state over 0.1 eV lower (3% of a mean formation energy) in 6 of them, by at most 0.8 eV. The larger ones among them had had about 50 to 65 starts on PET-MAD, where later ones have 112."], "adsorption_energy_eV": {"reaction": "Ru(C6H6)(chd)(g) → Ru(C6H6)(chd)*", "rev-vdW-DF2": -1.76, "r²SCAN+rVV10": -2.15, "optB88-vdW": -1.65, "RPBE": 0.2, "range": "2.35 eV, 163% of their mean size (0.50 eV without RPBE)", "signs": "differ, but only by RPBE's"}, "formation_energy_eV": {"reaction": "Ru(solid) + 12 CH4(g) → Ru(C6H6)(chd)* + 17 H2(g)", "rev-vdW-DF2": 12.0, "r²SCAN+rVV10": 13.27, "optB88-vdW": 12.08, "RPBE": 15.53, "range": "3.53 eV, 27% of their mean size (1.27 eV without RPBE)", "signs": "agree"}, "desorption": {"about": "Whole, by detailed balance with an ideal gas, assuming that every collision sticks with no barrier, on 15 sites a nm². It may react sooner. The adsorbate's atoms vibrate harmonically on a rigid slab, with imaginary modes and those under 50 cm⁻¹ raised to that, which understates the entropy of what is loosely bound.", "°C": [200, 300, 400], "rev-vdW-DF2_zero_point_change_on_adsorbing_eV": -0.08, "free_energy_of_adsorption_at_10_Pa_eV": {"rev-vdW-DF2": [-0.45, -0.17, 0.1], "r²SCAN+rVV10": [-0.84, -0.57, -0.3], "optB88-vdW": [-0.34, -0.07, 0.2]}, "log10_rate_constant_per_s": {"rev-vdW-DF2": [-1.1, 2.1, 4.3], "r²SCAN+rVV10": [-5.2, -1.3, 1.4], "optB88-vdW": [0.1, 3.1, 5.1], "range": [5.3, 4.4, 3.7]}, "unbound_at_this_structure_or_too_weakly_bound_for_a_rate_in": ["RPBE"]}, "in_rev-vdW-DF2": {"bonded": "C to 1 Ru (×3)", "bonds_to_the_slab_Å": {"C18–Ru(s)": [2.26], "C22–Ru(s)": [2.23], "C26–Ru(s)": [2.25]}, "own_bonds_Å": {"Ru1–C2": 2.12, "Ru1–C4": 2.12, "C2–C4": 1.43, "Ru1–C6": 2.15, "C4–C6": 1.44, "C6–C8": 1.52, "C8–C11": 1.54, "Ru1–C14": 2.14, "C2–C14": 1.44, "C11–C14": 1.52, "Ru1–C16": 2.13, "Ru1–C18": 2.32, "C16–C18": 1.46, "Ru1–C20": 2.32, "C18–C20": 1.46, "Ru1–C22": 2.3, "C20–C22": 1.46, "Ru1–C24": 2.31, "C22–C24": 1.46, "Ru1–C26": 2.31, "C16–C26": 1.46, "C24–C26": 1.46}, "bader_charge_e": -0.04, "bader_charges_e": {"Ru1": 0.66, "C2": -0.1, "C4": -0.1, "C6": -0.11, "C8": 0.06, "C11": 0.06, "C14": -0.1, "C16": -0.1, "C18": -0.16, "C20": -0.16, "C22": -0.19, "C24": -0.16, "C26": -0.16}, "work_function_eV": {"clean": 5.29, "with_it": 4.09}, "d_band_centre_of_the_bonded_atoms_when_clean_eV": -1.46, "largest_move_of_a_slab_atom_Å": 0.06, "wavenumbers_cm-1": "35 39 58 64 72 83 100 125 139 187 210 244 271 358 385 397 429 439 446 513 515 548 552 570 614 713 779 782 790 816 829 841 852 862 867 867 874 894 914 919 926 953 984 995 1005 1053 1060 1066 1096 1098 1125 1164 1222 1240 1260 1281 1299 1312 1339 1342 1362 1366 1383 1412 1414 1439 1450 2899 2912 2955 2975 2996 3008 3021 3028 3029 3058 3065 3066 3068 3079", "poses_and_their_eV_above_it_on_the_structures_mesh": [["C to 1 Ru (×3)", 0.0], ["C to 1 Ru (×4)", 0.0], ["C to 1 Ru (×5)", 0.08]], "structure_Å": "Ru1 0.00 0.00 4.05; C2 1.09 -0.21 5.86; H3 2.18 -0.21 5.86; C4 0.35 1.01 5.88; H5 0.86 1.98 5.90; C6 -1.06 0.86 5.70; H7 -1.63 1.78 5.52; C8 -1.82 -0.24 6.41; H9 -2.04 0.07 7.45; H10 -2.80 -0.38 5.93; C11 -1.02 -1.56 6.39; H12 -0.82 -1.92 7.42; H13 -1.60 -2.36 5.90; C14 0.29 -1.39 5.65; H15 0.83 -2.31 5.43; C16 1.30 0.76 2.54; H17 2.24 1.30 2.71; C18 0.08 1.52 2.30; H19 0.05 2.57 2.60; C20 -1.18 0.79 2.22; H21 -2.11 1.33 2.41; C22 -1.22 -0.67 2.22; H23 -2.13 -1.19 2.52; C24 0.06 -1.38 2.20; H25 0.05 -2.46 2.38; C26 1.33 -0.67 2.29; H27 2.22 -1.23 2.58; Ru(s) -0.10 1.58 0.05; Ru(s) -1.47 -0.81 0.01; Ru(s) 1.29 -0.82 0.04"}, "run_times": ["a search for a fragment's poses with the learned potential PET-MAD (127 atoms): 364 s on 16 vCPUs (AMD EPYC).", "relaxations with a learned potential, and not DFT (127 atoms): 19 s on one shared H100.", "rev-vdW-DF2 relaxation of a slab, 5 runs (100 to 127 atoms): 82 to 1,072 s each on 16 vCPUs (AMD EPYC).", "rev-vdW-DF2 single point on a slab, with a search for lower electronic states, 3 runs (100 to 127 atoms): 43 to 1,062 s each on 16 vCPUs (AMD EPYC).", "r²SCAN+rVV10 single point on a slab, with a search for lower electronic states, 2 runs (100 to 127 atoms): 330 to 428 s each on 16 vCPUs (AMD EPYC).", "optB88-vdW single point on a slab, with a search for lower electronic states, 2 runs (100 to 127 atoms): 94 to 122 s each on 16 vCPUs (AMD EPYC).", "RPBE single point on a slab, with a search for lower electronic states, 2 runs (100 to 127 atoms): 73 to 101 s each on 16 vCPUs (AMD EPYC).", "rev-vdW-DF2 force constants of an adsorbate by finite differences in the DFT code, 5 runs (127 atoms): 1,144 to 1,775 s each on 16 vCPUs (AMD EPYC)."]}